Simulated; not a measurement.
{"formula": "Ti2Nb2Ir", "space_group": "I4/mmm", "property": "Mössbauer parameters", "of": {"nucleus": "193Ir"}, "method": {"name": "r²SCAN", "program": "dft", "known_error": "These runs use's own PAW data, which differ from the ground state's."}, "notes": ["Spin–orbit coupling is left out, which can move the gradients at and beside Ir. In our tests it moved some heavy elements' by next to nothing, and Bi's in Bi₂Se₃ by over half."], "structure": {"cell": {"a": 3.158, "c": 16.338}, "sites": [["Ti", "4e", 0, 0, 0.4048], ["Nb", "4e", 0, 0, 0.1993], ["Ir", "2a", 0, 0, 0]], "relaxed_in": "r²SCAN", "starting_structure": "a guess, made by putting other elements into a known structure and scaling its cell"}, "values": {"sites": {"Ir": {"isomer_shift_mm_per_s": 1.24, "quadrupole_splitting_mm_per_s": -3.77, "Vzz_1e21_V_per_m2": -24.4, "asymmetry": 0, "Vzz_axis": "along c"}}}, "ground_state": {"method": "r²SCAN", "program": "dft", "energy_above_hull_meV_per_atom": 47, "magnetic_order": "none"}, "notes_on_the_results": {"notes": ["The parameters are for atoms at rest. Velocities are for the γ ray of 73 keV. The splitting has the sign of eQVzz, for the ground level's tabulated quadrupole moment Q of +751 mb (Stone, IAEA, INDC(NDS)-0833, 2021).", "By Löwdin's projections in the DFT code, Ir's d orbitals hold 8.01 electrons, and dxy + dx²−y² − (dxz + dyz)/2 − dz² is −0.02, with z along the axis of Vzz. These counts move charge from anions to cations, so they compare only between sites with like neighbours, and to about 0.03 electron. A positive imbalance makes Vzz more positive, but uneven p orbitals, which aren't counted, often outweigh it.", "The isomer shift is against Ir metal, from the density at the nucleus by a straight line that is fitted to the measured shifts of 7 sites. So few sites make the known error itself unsure, and five of them are complex ions, which we calculated in salts of our own choice."]}, "run_times": {"this_property": ["r²SCAN single point with electric field gradients (5 atoms, 5,400 k-points): 70 s on 4 vCPUs (Intel Xeon).", "r²SCAN single point with electric field gradients on a coarser k-mesh as a check (5 atoms, 2,304 k-points): 25 s on 4 vCPUs (Intel Xeon).", "r²SCAN single point (5 atoms, 1,024 k-points): 12 s on 4 vCPUs (AMD EPYC).", "Together these used 7.1 vCPU-minutes."]}}